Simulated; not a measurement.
{"formula": "MnIr5", "space_group": "Amm2", "property": "altermagnetism and spin splitting", "method": {"name": "r²SCAN", "program": "dft", "known_error": "Its classing of a given order agreed with a second analysis for all 137 antiferromagnets in our tests, so it is as sure as the calculated order and structure."}, "notes": ["The values leave out spin–orbit coupling.", "The remaining notes are on the crystal's structure and ground state.", "r²SCAN can give a metal moments that are too large, or that the real one lacks, and can choose the wrong order."], "caution": "The crystal's structure or ground state is in some doubt; see the notes after the results.", "structure": {"cell": {"a": 4.37, "b": 2.732, "c": 14.127}, "sites": [["Mn", "2a", 0, 0, 0], ["Ir", "2a", 0, 0, 0.3354], ["Ir", "2a", 0, 0, 0.6638], ["Ir", "2b", 0.5, 0, 0.1106], ["Ir", "2b", 0.5, 0, 0.4466], ["Ir", "2b", 0.5, 0, 0.78]], "relaxed_in": "r²SCAN", "starting_structure": "a calculated one from the Alexandria database"}, "values": {"is_altermagnet": false, "largest_spin_moment_within_a_sphere_μB": 3.45}, "ground_state": {"method": "r²SCAN", "program": "dft", "energy_above_hull_meV_per_atom": 76, "magnetic_order": "antiferromagnetic"}, "notes_on_the_results": {"notes": ["In the calculated order, spins are opposed in all of the Mn–Mn pairs at 2.73 Å. The real crystal's pattern can be another.", "It isn't an altermagnet, since a translation takes one spin's atoms to the other's, which makes the two spins' bands the same at every k-point. None of the orders that were searched is one.", "The remaining notes are on the crystal's structure and ground state.", "Another structure of this formula, one from Alexandria in space group P2/m, lies 58 meV per atom below the crystal."]}}